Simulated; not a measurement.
{"formula": "ScSe2", "space_group": "C2/m", "property": "Seebeck coefficient against doping and temperature", "of": {"carriers": "holes"}, "method": {"name": "Boltzmann equation at a constant relaxation time, on HSE06's bands with spin–orbit coupling, as our own script fitted them to its levels and r²SCAN's", "program": "The DFT code and BoltzTraP2 26.3.1", "known_error": "In our tests on 16 doped crystals with gaps under 1 eV in r²SCAN, it missed 66 measured coefficients by 20 μV/K in the median, and nine in ten by under 70."}, "notes": ["BoltzTraP2 interpolated the bands from 505 k-points that symmetry leaves distinct, and misses further points near the edges by about 1 meV.", "Each mass is that of one parabolic band with as many holes and the same conductivity or Seebeck coefficient. Those are of the holes alone, and count the undoped crystal's own among them.", "The values without an axis are for grains of all orientations side by side. In so low a symmetry the axes are the conductivity's principal ones, which are found anew at each doping and temperature.", "While one sign of carrier conducts, the coefficient depends on how the relaxation time changes with energy, and not on its length. The second set of values has scattering in proportion to the density of states, which in doped crystals missed measurements by more, nearly always falling short, and sometimes had the wrong sign.", "Doping only moves the Fermi level in the static crystal's bands, which is crude at 10²¹ per cm³. Phonon drag and polarons are left out, and whether the crystal can be so doped or so heated isn't calculated."], "caution": "Some of these results are doubtful; see the notes after them.", "structure": {"cell": {"a": 14.258, "b": 3.891, "c": 5.368, "beta": 99.61}, "sites": [["Sc", "4i", 0.1761, 0, 0.2168], ["Se", "4i", 0.1872, 0, 0.7228], ["Se", "4i", 0.459, 0, 0.7884]], "relaxed_in": "r²SCAN", "starting_structure": "a calculated one from the Alexandria database"}, "values": {"net_doping_per_cm3": [1e+18, 1e+19, 1e+20, 1e+21], "seebeck_coefficient_microvolt_per_K": {"300 K": [430, 237, 84, 35], "600 K": [527, 331, 156, 71], "900 K": [469, 400, 219, 104]}, "seebeck_coefficient_with_scattering_by_density_of_states_microvolt_per_K": {"300 K": [379, 190, 48, -11], "600 K": [465, 269, 91, -17], "900 K": [435, 319, 132, -2]}, "seebeck_coefficient_by_axis_microvolt_per_K": {"best conducting": {"300 K": [432, 239, 85, 24], "600 K": [528, 332, 155, 51], "900 K": [529, 394, 210, 79]}, "second": {"300 K": [427, 234, 81, 46], "600 K": [524, 328, 156, 88], "900 K": [403, 404, 227, 123]}, "third": {"300 K": [435, 242, 87, 76], "600 K": [538, 343, 170, 132], "900 K": [308, 435, 264, 171]}}, "conductivity_over_relaxation_time_1e18_per_ohm_m_s": {"300 K": [0.068, 0.67, 6.2, 36], "600 K": [0.062, 0.62, 5.7, 35], "900 K": [0.065, 0.53, 4.9, 32]}, "conductivity_over_relaxation_time_by_axis_1e18_per_ohm_m_s": {"best conducting": {"300 K": [0.12, 1.2, 12, 64], "600 K": [0.11, 1.1, 11, 58], "900 K": [0.11, 0.96, 8.9, 52]}, "second": {"300 K": [0.07, 0.69, 6.1, 37], "600 K": [0.062, 0.61, 5.6, 37], "900 K": [0.068, 0.53, 4.9, 36]}, "third": {"300 K": [0.01, 0.1, 1.0, 7.2], "600 K": [0.01, 0.1, 0.96, 8.3], "900 K": [0.014, 0.096, 0.93, 9.1]}}, "undoped_seebeck_coefficient_microvolt_per_K": {"600 K": 33, "900 K": 0}, "undoped_seebeck_coefficient_with_scattering_by_density_of_states_microvolt_per_K": {"600 K": 223, "900 K": 116}, "undoped_seebeck_coefficient_by_axis_microvolt_per_K": {"best conducting": {"600 K": 387, "900 K": -190}, "second": {"600 K": -221, "900 K": 276}, "third": {"600 K": -428, "900 K": -313}}, "undoped_conductivity_over_relaxation_time_1e18_per_ohm_m_s": {"600 K": 0.0012, "900 K": 0.036}, "undoped_conductivity_over_relaxation_time_by_axis_1e18_per_ohm_m_s": {"best conducting": {"600 K": 0.0016, "900 K": 0.049}, "second": {"600 K": 0.0016, "900 K": 0.047}, "third": {"600 K": 0.00037, "900 K": 0.012}}, "undoped_carriers_of_each_sign_per_cm3": {"600 K": 1e+16, "900 K": 3.4e+17}, "fermi_level_below_the_valence_band_top_eV": {"300 K": [-0.06, 0.0, 0.12, 0.37], "600 K": [-0.19, -0.06, 0.09, 0.35], "900 K": [-0.33, -0.16, 0.04, 0.32]}, "conductivity_mass_in_electron_masses": {"300 K": [0.42, 0.42, 0.45, 0.78], "600 K": [0.45, 0.46, 0.49, 0.81], "900 K": [0.53, 0.53, 0.57, 0.87]}, "seebeck_mass_in_electron_masses": {"300 K": [0.61, 0.61, 0.63, 1.2], "600 K": [0.65, 0.65, 0.7, 1.2], "900 K": [0.75, 0.76, 0.81, 1.3]}, "highest_power_factor_over_relaxation_time_1e10_W_per_m_K2_s": {"300 K": 4.8, "600 K": 17, "900 K": 35}, "doping_at_that_power_factor_per_cm3": {"300 K": 4e+19, "600 K": 1e+21, "900 K": 1e+21}, "seebeck_coefficient_at_that_power_factor_microvolt_per_K": {"300 K": 135, "600 K": 71, "900 K": 104}, "with_a_coefficient_of_at_least_100_microvolt_per_K": {"highest_power_factor_over_relaxation_time_1e10_W_per_m_K2_s": {"600 K": 15}, "doping_at_that_power_factor_per_cm3": {"600 K": 3e+20}, "seebeck_coefficient_at_that_power_factor_microvolt_per_K": {"600 K": 101}}, "gap_of_these_bands_eV": 0.87}, "ground_state": {"method": "r²SCAN", "program": "dft", "energy_above_hull_meV_per_atom": 58, "magnetic_order": "none"}, "notes_on_the_results": {"notes": ["The bands are r²SCAN's, corrected by a fit to HSE06's own levels at 53 k-points. Near the edges the fit misses a point that is left out of it by about 4 meV, on average.", "The bands have a gap of 0.87 eV, against a gap of 0.39 eV in r²SCAN with spin–orbit coupling. HSE06 was made self-consistent on a thin k-mesh, which can widen a narrow gap by about 0.05 eV.", "Within 0.3 eV of their top, the valence bands have maxima at the zone-boundary point k = (1, 0, 0) (one valley) and at the zone-boundary point k = (0, 0, 0.5) (one valley, 0.26 eV lower). Here k is in the reciprocal axes of the conventional cell. Valleys with a barrier of under 15 meV between them count as one.", "The undoped crystal's own electrons and holes change the coefficient by 10 μV/K or more up to 10¹⁸ per cm³ at 900 K, and the second set's often at heavier doping and lower temperature too. Those values hang on the gap, and on giving electrons and holes the same relaxation time.", "The undoped values hang on the gap, and the coefficient above all on the assumption that electrons and holes have the same relaxation time. At 600 K they hold only for a perfect crystal, since a real one's defects can outnumber so few carriers. At 300 K the gap is too wide for the sums to give them.", "The highest power factor is sought among the dopings of 10¹⁷ to 10²¹ per cm³ that give the coefficient the carriers' own sign, and leave the Fermi level within 0.5 eV of the gap. At 600 and 900 K it is still rising at one of those limits. At 600 K its coefficient is under 100 μV/K in size, so the carriers' own conduction of heat would leave a poor thermoelectric.", "The remaining notes are on the crystal's structure and ground state.", "In r²SCAN, a gap as narrow as this crystal's is often half the real one, or less."]}, "run_times": {"this_property": ["r²SCAN+SOC single point with band energies, 8 runs (6 atoms, 144 k-points): from 10 s (bands at 30 k-points) to 28 s (bands at 115 k-points) on 16 vCPUs (AMD EPYC), summing to 2.2 min.", "Gaussian-process model of a hybrid's correction to the bands, 3 runs: 1 to 2 s each on 4 vCPUs (Intel Xeon), summing to 5 s.", "HSE06+SOC single point with band energies, 2 runs (6 atoms, 30 k-points, light settings): 62 s (bands at 18 k-points) and 1.7 min (bands at 23 k-points) on 16 vCPUs (AMD EPYC).", "BoltzTraP2, band interpolation and Boltzmann transport (6 atoms, 6 bands, 505 irreducible k-points): 9 s on 4 vCPUs (Intel Xeon).", "BoltzTraP2, band interpolation and search for valleys (6 atoms, 6 bands, 505 irreducible k-points): 4 s on 4 vCPUs (Intel Xeon).", "Together these used 80 vCPU-minutes."]}}